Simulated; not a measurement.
{"film": "amorphous In₂O₃", "defect": "one N in place of an O", "series": "N atoms in place of O in amorphous In₂O₃, from site to site", "method": "Plane-wave PAW DFT in our DFT code, at the one k-point (¼, ¼, ¼) and at the film's own fixed lattice. r²SCAN found the structures, with the middle of a smooth cutoff at 330 eV in the searches and then at 540 eV. HSE06, DD-PBE0 and HISS are single points at those structures, at 510 eV. DD-PBE0 has 1/ε∞ = 0.243 of exact exchange, by the film's calculated ε∞, and HISS is a double range-separated hybrid. An even number of electrons was relaxed without spin, and then tested for a lower magnetic state in r²SCAN, but not in the hybrids. \"HSE06, relaxed\" is no single point, but has each structure converged again in HSE06. At each charge DFT relaxed starting structures about the site. Where a first round of those gave a form of the wanted sort, with an even number of electrons, a learned potential proposed more. The lowest form of that sort was taken, which needn't be the lowest in the cell. Where hops were searched, it then settled, step by step, into any lower minimum that it reaches with its charge kept, either over less than 0.2 eV or, if that minimum is no hop away, by a way no higher than its lowest hop. The film wasn't annealed about it. At −1 it's the ion N³⁻ at the chosen O's site, or within 2.5 Å of it. At 0 that N has one hole, and at +1 it's bonded to a neighbouring O, wherever the two then lie. A lone N with two holes, or one that is bonded to several O, wasn't searched. A single hole counts as trapped if two atoms have at least 0.45 of its spin in r²SCAN, by Hirshfeld's moments. r²SCAN tends to spread a hole, and to distort the film too little about it. It may find none where a hybrid would, and the hybrids' single points may bind one too weakly. That, or a missed form, would make the correlation energy U too low. A formation energy has the Fermi level at the same method's conduction edge, counts N from ½N₂ and O from ½O₂ at rest, and has Kumagai and Oba's correction for a charge's images. A level (q/q′) is the Fermi level at which those charges' lowest forms tie. Unless they say otherwise, levels are counted from the same method's conduction edge in the perfect cell, with its atoms at rest, so a positive one is in the band. The valence edge is that cell's highest filled level, and a level under it means that the holes would rather be in the band. Two charges' forms may lie at different places, and what is calculated from both then includes the energy of that move. The edges are from a 2×2×2 mesh through Γ. Electrons that spread over more than a quarter of the atoms are the band's, and give no value. Atoms' charges and spins, lengths and harmonic wavenumbers are r²SCAN's, the last with all but the defect's own atoms held. A free energy adds the ideal gases, those atoms' modes and an O₂'s spin states, less the chosen O's three modes for each O of the film that those atoms include or replace, and no other change in the film's vibrations or edges. To see whether the glass itself had relaxed, each of r²SCAN's forms was undone and relaxed, which can miss a gain. A form one hop away wasn't, and may include one. It's the end of a hop that was recorded, and others may end lower. In, Ga and Zn count as bonded to O, F or N within 2.65, 2.35 and 2.5 Å, and to Cl within 0.35 more. Two anions are bonded within 2.1 Å, or 2.3 with Cl. A metal's count of O leaves out an added O₂. Its bond to O is broken or made if it passes that length by 0.15 Å on both sides. Coordinates are in Å from the middle of the defect's anions, or from the O that has most of a lone hole, as are a form's distances to the chosen site and to other forms. The film's change leaves out any atom that is added or taken out, with its bonds.", "film's_making": "The film is modelled by 7 cubic, periodic and stoichiometric cells of 180 atoms, with no surface and no hydrogen of their own. A learned potential cooled each from a melt, at 30 K/ps from 1,900 to 700 K, at no pressure. Most compositions were cooled more slowly, but those like this one then tend to crystallise. 5 more of this film's cells were dropped for beginning to crystallise. r²SCAN relaxed the cells to zero pressure, though a cube keeps a shear stress of about 1 GPa, and aged them: it put a vacancy (neutral, and +2) or a proton at each O, or a hydride beside each metal atom, relaxed, undid that and relaxed again, and kept any form that was over 0.04 eV lower with no O–O or metal–metal bond. A wider search can still find lower ones. A sputtered or ALD film isn't made so, and its structure may differ.", "known_errors": "At 30 sites of ten such defects in three compositions, r²SCAN's search was repeated with up to twice the starts and other random shakes. Of their 55 forms, 51 kept their energy within 0.05 eV. The other four differed by 0.3 to 0.5 eV (20 to 35% of r²SCAN's mean gap), two each way, so a search can miss a lower form. In cells four times as large, relaxed again in r²SCAN at the lower cutoff and with no new search, 55 formation energies moved by 0.13 eV, and 39 levels by 0.12 (root mean squares; both about 9% of that gap). Those of charged added O, of two holes and of two trapped electrons moved by up to 0.5. At the same structures, 16 r²SCAN levels differed in VASP by 0.04 eV, and 47 formation energies by 0.08 (root mean squares; 3 and 6% of that gap). From each method's conduction edge, 27 two-electron levels of added O, and of N, F or Cl in an O's place, lay on average 0.60 eV higher in r²SCAN than in the RPA with G₀W₀'s edge, and 0.42 higher in HSE06 (20 and 14% of G₀W₀'s gap). DD-PBE0's and HISS's differed from the RPA's by 2 and 4% of it (root mean squares).", "lab_check": "No energy or level of this defect in an amorphous film was compared with a measurement, so those and their trends with composition are unchecked. In crystals, the enthalpies of making Zn₃N₂, GaN and InN from their metals' oxides and N₂, with O₂ given off, were compared with measured ones, at 298 K and with r²SCAN's harmonic modes. HSE06's were 8% too low (0.39 eV for each N; a root mean square), which misses our bar of 0.2 eV, DD-PBE0's 8%, r²SCAN's 6% and HISS's 3%. HSE06's changes between metals were off by 22% of the measured changes, within our bar of 50%. In crystalline ZnO, the (0/−1) level's depth under the conduction edge was compared with a measured optical threshold. HSE06's was 45% too shallow (0.95 eV), which misses our bar of 0.3 eV, r²SCAN's 72%, DD-PBE0's 30% and HISS's 27%, though a threshold can overstate a level's depth. There HSE06 puts most of the neutral form's hole on N, as is observed. The level's change between oxides is unchecked. HSE06's gap of amorphous InGaZnO₄ is 21% under measured ones, and DD-PBE0's and HISS's are 8 to 9% over.", "cell": {"atoms": "In72 O108", "side_Å": 13.46, "film's_density_g/cm³": 6.77}, "site": "cell 1, site 159 (In3), an O that was chosen at random, apart from its cell's others", "that_O_in_the_perfect_film": {"its_metals_(and_how_many_O_each_has)": "In at 2.02 Å (5 O), In at 2.10 Å (6 O), In at 2.16 Å (5 O)", "Bader_charge_e": -1.25, "electron's_potential_energy_over_the_mean_at_O_eV": 0.13, "atoms_within_3.5_Å_of_it_xyz": "O 0.00 0.00 0.00; In -1.02 0.46 -1.68; In 1.99 0.65 -0.18; In -0.65 -1.93 0.71; O 0.33 -1.24 2.45; O -2.05 -1.80 -0.92; O 1.52 0.78 -2.45; O 1.63 1.59 2.12; O 2.93 -1.31 -0.25; In 0.04 0.66 3.27; O 1.81 2.78 -0.58; O -3.06 0.95 -1.36"}, "cell's_gap_eV": {"r²SCAN": 1.18, "HSE06": 2.13, "DD-PBE0": 2.75, "HISS": 3.08, "HSE06, relaxed": 2.22}, "calculated_static_permittivity_in_the_correction": 15.9, "charges": [{"charge": "+1", "starting_structures": "31", "it_is": "N bonded to an O", "bonds": ["O–N at 1.518 Å"], "its_anions": [{"atom": "O", "its_metals_(and_how_many_O_each_has)": "In at 2.13 Å (5 O), In at 2.31 Å (4 O)", "Bader_charge_e": -0.88}, {"atom": "N", "its_metals_(and_how_many_O_each_has)": "In at 2.15 Å (4 O), In at 2.18 Å (5 O), In at 2.18 Å (4 O)", "Bader_charge_e": -0.84}], "from_the_chosen_site_Å": 0.86, "film's_change": {"furthest_move": "O by 1.87 Å", "move_over_0.5_Å": "1 O", "bonds_broken": "1 In–O"}, "atoms_within_3.5_Å_xyz": "O -0.38 0.06 0.65; N 0.38 -0.06 -0.65; In -0.54 -2.02 -0.35; In -0.64 0.69 -2.39; In 0.33 0.96 2.44; In 2.37 0.78 -0.94; O 1.99 1.80 1.39; O -1.82 -1.74 -1.92; O -1.78 -2.54 1.31", "its_own_atoms'_wavenumbers_cm⁻¹": [796, 584, 455, 398, 299, 149], "highest_filled_Kohn–Sham_level,_where_it's_over_the_valence_edge_and_lies_at_the_defect,_from_the_conduction_edge_eV": {"r²SCAN": -0.59, "HSE06": -1.47, "DD-PBE0": -2.1, "HISS": -2.35, "HSE06, relaxed": -1.37}, "formation_energy_eV": {"r²SCAN": 4.98, "HSE06": 5.04, "DD-PBE0": 5.33, "HISS": 5.78, "HSE06, relaxed": 5.06}, "of_which_the_images'_correction_in_r²SCAN_eV": 0.1, "to_add_for_a_free_energy_eV": {"against": "1 bar of N₂ and 0.2 bar of O₂", "100 °C": -0.08}}, {"charge": "0", "starting_structures": "7, of which 1 shared their charge with a band, or had no bond to hold it", "its_anions": [{"atom": "N", "its_metals_(and_how_many_O_each_has)": "In at 2.07 Å (3 O), In at 2.14 Å (4 O), In at 2.18 Å (4 O)", "Bader_charge_e": -1.05, "spin": 0.83}], "atoms_with_at_least_0.1_of_the_hole's_spin": [{"atom": "N", "its_metals_(and_how_many_O_each_has)": "In at 2.07 Å (3 O), In at 2.14 Å (4 O), In at 2.18 Å (4 O)", "Bader_charge_e": -1.05, "spin": 0.83, "is_the_defect's_own_atom": true}], "from_the_chosen_site_Å": 0.19, "film's_change": {"furthest_move": "In by 0.53 Å", "move_over_0.5_Å": "1 In", "bonds_broken": "1 In–O", "bonds_made": "1 In–O"}, "atoms_within_3.5_Å_xyz": "N 0.00 0.00 0.00; In -1.08 0.74 -1.60; In 1.99 0.76 -0.15; In -0.77 -1.86 0.84; O 0.20 -1.11 2.59; O 1.47 0.93 -2.38; O -2.19 -1.84 -0.75; O 2.87 -1.23 -0.17; O 1.53 1.76 2.29; O 1.73 2.91 -0.49", "formation_energy_eV": {"r²SCAN": 4.54, "HSE06": 4.56, "DD-PBE0": 4.56, "HISS": 4.64, "HSE06, relaxed": 4.57}}, {"charge": "−1", "starting_structures": "25", "it_is": "a nitride ion", "its_anions": [{"atom": "N", "its_metals_(and_how_many_O_each_has)": "In at 2.05 Å (3 O), In at 2.11 Å (4 O), In at 2.13 Å (4 O)", "Bader_charge_e": -1.44}], "from_the_chosen_site_Å": 0.25, "film's_change": {"furthest_move": "In by 0.55 Å", "move_over_0.5_Å": "1 In", "bonds_broken": "1 In–O", "bonds_made": "1 In–O"}, "atoms_within_3.5_Å_xyz": "N 0.00 0.00 0.00; In -0.94 0.43 -1.77; In 2.01 0.47 -0.42; In -0.55 -2.00 0.49; O 0.39 -1.46 2.34; In 0.12 0.51 2.95; O -2.04 -2.06 -1.10; O 1.75 1.60 2.07; O 1.63 0.68 -2.70; O 1.86 2.67 -0.81; O 3.00 -1.51 -0.50", "its_own_atoms'_wavenumbers_cm⁻¹": [611, 595, 311], "highest_filled_Kohn–Sham_level,_where_it's_over_the_valence_edge_and_lies_at_the_defect,_from_the_conduction_edge_eV": {"r²SCAN": -0.16, "HSE06": -0.88, "DD-PBE0": -1.5, "HISS": -1.59, "HSE06, relaxed": -0.91}, "formation_energy_eV": {"r²SCAN": 4.8, "HSE06": 4.68, "DD-PBE0": 4.41, "HISS": 4.58, "HSE06, relaxed": 4.65}, "of_which_the_images'_correction_in_r²SCAN_eV": 0.09, "to_add_for_a_free_energy_eV": {"against": "1 bar of N₂ and 0.2 bar of O₂", "100 °C": -0.06}}], "between_the_charges'_forms_in_r²SCAN_Å": {"+1 and 0": 1.0, "+1 and −1": 0.7, "0 and −1": 0.4}, "levels_from_the_conduction_edge_eV": {"(+1/−1)": {"r²SCAN": -0.09, "HSE06": -0.18, "DD-PBE0": -0.46, "HISS": -0.6, "HSE06, relaxed": -0.21}, "(+1/0)": {"r²SCAN": -0.44, "HSE06": -0.48, "DD-PBE0": -0.76, "HISS": -1.14, "HSE06, relaxed": -0.49}, "(0/−1)": {"r²SCAN": 0.26, "HSE06": 0.12, "DD-PBE0": -0.16, "HISS": -0.06, "HSE06, relaxed": 0.08}}, "those_levels_over_the_valence_edge_eV": {"(+1/−1)": {"r²SCAN": 1.09, "HSE06": 1.95, "DD-PBE0": 2.29, "HISS": 2.48, "HSE06, relaxed": 2.01}, "(+1/0)": {"r²SCAN": 0.74, "HSE06": 1.65, "DD-PBE0": 1.99, "HISS": 1.93, "HSE06, relaxed": 1.73}, "(0/−1)": {"r²SCAN": 1.44, "HSE06": 2.25, "DD-PBE0": 2.6, "HISS": 3.02, "HSE06, relaxed": 2.3}}, "correlation_energy_U,_the_second_electron's_level_less_the_first's_eV": {"r²SCAN": 0.71, "HSE06": 0.6, "DD-PBE0": 0.61, "HISS": 1.08, "HSE06, relaxed": 0.57}, "stablest_of_these_charges_at_the_conduction_edge,_before_any_hop": {"r²SCAN": "0", "HSE06": "0", "DD-PBE0": "−1", "HISS": "−1", "HSE06, relaxed": "0"}, "those_methods_agree_on_it": false, "formation_energy_of_this_site's_bare_vacancy,_before_any_settling_elsewhere,_by_charge_eV": {"+2": {"r²SCAN": 2.05, "HSE06": 1.95, "DD-PBE0": 2.51, "HISS": 2.98, "HSE06, relaxed": 2.02}, "0": {"r²SCAN": 3.23, "HSE06": 3.08, "DD-PBE0": 3.09, "HISS": 3.6}}, "energy_of_filling_it_from_½N₂,_with_electrons_at_the_conduction_edge_eV": {"from charge 0 to −1": {"r²SCAN": 1.57, "HSE06": 1.59, "DD-PBE0": 1.31, "HISS": 0.98}, "from charge +2 to −1": {"r²SCAN": 2.76, "HSE06": 2.73, "DD-PBE0": 1.89, "HISS": 1.6, "HSE06, relaxed": 2.63}}, "notes": ["At charge −1, in r²SCAN, the highest filled level lies over the conduction edge or within 0.3 eV of it, so in a larger cell the band may take its electrons."], "note_on_the_runs": "A run of rough relaxations has up to four, with the time of all and the steps of the longest.", "run_times": ["rough r²SCAN relaxations of a search, in our DFT code, 25 runs (180 atoms): 71 to 2,182 s each on 4 vCPUs (AMD EPYC, Intel Xeon).", "relaxations with a learned potential, and not DFT, 2 runs (180 atoms): 6 to 7 s each on one shared H100.", "r²SCAN relaxation and single point, in our DFT code, 5 runs (180 atoms): 241 to 653 s each on 8 vCPUs (AMD EPYC, Intel Xeon).", "single points in HSE06, DD-PBE0, HISS, with the search for lower states, in our DFT code, 3 runs (180 atoms): 53 to 155 s each on one H100.", "HSE06 relaxation and single point, in our DFT code, 3 runs (180 atoms): 23 to 47 s each on one H100.", "r²SCAN force constants by finite differences, in our DFT code, 2 runs (180 atoms): 287 to 1,561 s each on 8 vCPUs (AMD EPYC, Intel Xeon).", "the molecule N₂ in each method, with its modes, in our DFT code (2 atoms): 178 s on 8 vCPUs (Intel Xeon).", "the molecule O₂ in each method, in our DFT code (2 atoms): 53 s on one H200.", "r²SCAN force constants by finite differences, in our DFT code (180 atoms): 11 s on one H200.", "rough r²SCAN relaxations of a search, in our DFT code (180 atoms): 10 s on one H200.", "r²SCAN relaxation and single point, in our DFT code (180 atoms): 13 s on one H200.", "single points in HSE06, DD-PBE0, HISS, with the search for lower states, in our DFT code (180 atoms): 41 s on one H200.", "HSE06 relaxation and single point, in our DFT code (180 atoms): 22 s on one H200.", "single points in r²SCAN, HSE06, DD-PBE0, HISS, with the search for lower states, in our DFT code (180 atoms): 135 s on one H200.", "single points in HSE06, with the search for lower states, in our DFT code (180 atoms): 39 s on one H200."]}